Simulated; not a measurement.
{"formula": "WO3", "space_group": "P2_1/c", "property": "point defect", "of": {"defect": "interstitial O"}, "method": {"name": "r²SCAN supercell at one k-point, searched from several starting structures in PBEsol, corrected for its size, and set against HSE06's band edges, with the energies of the states that are stable or nearly so from a larger supercell of 160 atoms", "program": "VASP 6.6.1, with our DFT code for the band edges and the permittivity, and pydefect 0.10.1 for the correction", "known_error": "This sort of defect wasn't checked systematically, but donors' levels deeper than 0.1 eV were 0.4 eV from measured ones on average, and anion vacancies' 0.6 eV; formation energies were 0.5 eV off for Schottky and Frenkel pairs, nearly all in halides, and a like calculation of neutral oxygen vacancies was 0.8 eV off; those tests had no larger supercell."}, "notes": ["Charges from +2 to −2 were calculated, in a supercell of 64 atoms whose images lie 10.4 Å apart. There, at one mean-value k-point, away from Γ, VASP relaxed 31 defect structures with PBEsol, and then, with r²SCAN, the best at each charge that the defect held. A relaxation stops, often at its first step in the second functional, once it is predicted to gain under 4 meV more in the first or 8 meV in the second, and that gain is counted. One that runs out of steps may have up to 50 meV left. The size correction (after Kumagai and Oba) uses a static permittivity of 10 to 60 by axis.", "The remaining notes are on the crystal's structure and ground state.", "The gap in r²SCAN is typically 20 to 30% too narrow, by our tests."], "caution": "Some of these results are doubtful; see the notes after them.", "values": {"host_band_gap_eV": 3.09, "stable_charges": [2, 1, 0, -2], "transition_levels": [{"charges": "+2/+1", "above_valence_band_eV": 1.45, "below_conduction_band_eV": 1.63}, {"charges": "+1/0", "above_valence_band_eV": 1.51, "below_conduction_band_eV": 1.58}, {"charges": "0/-2", "above_valence_band_eV": 2.57, "below_conduction_band_eV": 0.52}], "formation_energy_with_fermi_level_at_valence_band_top_eV": {"+2": -0.24, "+1": 1.21, "0": 2.71, "-1": 5.69, "-2": 7.85}, "formation_energy_with_fermi_level_in_mid_gap_eV": 2.71, "growth_for_these_energies": {"favours_the_defect": "most", "chemical_potentials_from_elements_at_0_K_eV": {"O": -1.1}, "in_equilibrium_with": ["O₂ gas at 1000 K and 1 bar"]}, "opposite_growth": {"chemical_potentials_from_elements_at_0_K_eV": {"O": -2.3}, "in_equilibrium_with": ["solid W₉O₂₆ (structure by analogy)"], "adds_to_formation_energy_eV": 1.2}, "unpaired_electrons": {"+2": 0, "+1": 1, "0": 0, "-2": 0}, "capture_of_a_carrier": {"charge_before": 1, "captures": "electron", "zero_phonon_line_eV": 1.58, "relaxation_energy_eV": 1.57, "mean_phonon_energy_meV": 72, "huang_rhys_factor": null, "classical_barrier_to_nonradiative_capture_eV": 0.0, "emission_peak_if_radiative_eV": null, "emission_width_at_300_K_eV": null}}, "structure": {"cell": {"a": 5.285, "b": 5.193, "c": 7.742, "beta": 91.37}, "sites": [["W", "4e", 0.2458, 0.2351, 0.2139], ["O", "4e", 0.0395, 0.5372, 0.2827], ["O", "4e", 0.2482, 0.1849, 0.4941], ["O", "4e", 0.4687, 0.5315, 0.7173]], "relaxed_in": "r²SCAN", "starting_structure": "a calculated one from the Materials Project"}, "ground_state": {"method": "r²SCAN", "program": "our DFT code", "energy_above_hull_meV_per_atom": 0, "magnetic_order": "none"}, "notes_on_the_results": {"notes": ["Aligned by the mean electrostatic potential, HSE06's valence-band top lies 0.68 eV below r²SCAN's, and its conduction-band bottom 0.28 eV above r²SCAN's, whose gap is 2.12 eV with the supercell's settings. These values leave out spin–orbit coupling, which narrows the ground state's gap by 0.02 eV. Unless it is said below, a deep level stays put while those edges move, so its depth changes by that edge's shift.", "With r²SCAN, VASP also relaxed the states that are stable or nearly so in a larger supercell, of 160 atoms whose images lie 13.9 Å apart, and corrected them likewise. That changed their energies by −0.07 eV at +2, −0.02 eV at +1, −0.02 eV at 0, −0.18 eV at −1 and +0.01 eV at −2. The results include those changes, while the structures, the relaxation that follows a capture and any other state's energy are the first cell's. Counting from the valence-band top, the first cell alone gave (+2/+1) at 1.40 eV; (+1/0) at 1.51 eV; (0/−2) at 2.55 eV.", "The level (0/−2) takes more than one electron at once (negative U), and there the charge −1 lies 0.41 eV higher.", "At a charge of −2, it has 1 W at 1.71 Å, and one O atom has moved 0.8 Å away from it. At a charge of 0, it has 1 O at 1.45 Å. At a charge of +1, with one unpaired electron and 86% of the atoms' spin on two O, it has 1 O at 1.30 Å. At a charge of +2, it has 2 O at 1.40 to 1.50 Å.", "From its element at 0 K, whatever else that would form, it costs 1.10 eV less.", "At a charge of +1 the defect can capture an electron from the conduction-band bottom, which frees 1.58 eV. The atoms then move, by 5.5 amu^½ Å in mass-weighted distance, and give 1.57 eV to phonons, so the emission peaks at 0.01 eV. Of that relaxation, 0.29 eV is the correction for the cell's size, mostly for the ions' polarisation beyond it. The motion and its forces are only those within the cell. By the forces that set off that motion, the phonons' mean energy is 72 meV, and so the Huang–Rhys factor is 22. That makes the band 0.79 eV wide at half its height in the cold, and 0.84 eV at 300 K. The two states' parabolas cross 0.00 eV up, which is the classical barrier to capture without light. Any error in HSE06's gap passes into these energies. Stiff modes rule the phonons' mean energy, and far softer ones the atoms' motion, so that Huang–Rhys factor can't be trusted. By these energies so much of what the capture frees goes to phonons that it would hardly give light, so its peak and width are only for information. In our tests in GaN, this method's emission peaks were 0.15 to 0.9 eV too low.", "O₂ is taken as no richer than at 1000 K and 1 bar, and all else is at 0 K. With the Fermi level less than 0.12 eV above the valence-band top its energy is below zero, so it would form until it had pushed the Fermi level back.", "The charge +1 is stable by only 0.03 eV, which is within this method's error, so it may not be stable at all. Each charge's spin was chosen in PBEsol, at a k-point that splits degenerate levels, so a higher one may be the true one. Only its likeliest places were calculated, so a lower one may have been missed. Only the nearest neighbours are listed, so longer bonds may be left out. In such a compound of W, HSE06's gap may be too wide as well as too narrow, and the levels' depths err with it. The edges' error also passes into the formation energies of charged states, and of those with a shallow or localised carrier."]}, "run_times": {"this_property": ["Our DFT code, r²SCAN single point (16 atoms, 48 k-points): 5 s on 4 vCPUs (AMD EPYC).", "Our DFT code, HSE06 single point with band energies (16 atoms, 48 k-points, bands at 4 k-points): 72 s on 16 vCPUs (Intel Xeon).", "Our DFT code, r²SCAN single point with band energies (16 atoms, 96 k-points, bands at 4 k-points): 7 s on 4 vCPUs (AMD EPYC).", "Our DFT code, r²SCAN DFPT Γ-point phonons, permittivity and Born charges with their ground state (16 atoms, 72 k-points, further k-points of its own for the field's response): 84 s on 16 vCPUs (Intel Xeon).", "pydefect, finite-size charge corrections, 42 runs: 1 to 3 s each on 4 vCPUs, summing to 89 s.", "Its runs, timed or not, include those on the perfect crystal, and any on an element, but not those behind its hull of competing phases."]}}